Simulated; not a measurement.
{"formula": "HfAl2", "space_group": "I4_1/amd", "property": "Bader charges", "method": {"name": "r²SCAN, with Bader's analysis of the density", "program": "our DFT code", "known_error": "In our tests on over 100 crystals, our DFT code's and VASP's mean charges of an element differed by 0.01 e in the median, and by about 0.3 e at most, in perchlorates, where our DFT code's match a calculation with all the electrons."}, "notes": ["Sites are numbered by element in the order of the structure's list, and are given only where an element's atoms differ by 0.05 e or more.", "A Bader charge is not an oxidation state: in a salt it's usually smaller, and in an alloy it also counts how the atoms share the space.", "Our own script averages the atoms' charges, and gives any maximum of the density on a bond between two like atoms of a non-metal or metalloid to those atoms.", "Electrons between the atoms, as in an electride, count as an atom's unless the density has a maximum there.", "The values leave out spin–orbit coupling."], "caution": "The crystal's structure or ground state is in some doubt; see the notes after the results.", "structure": {"origin_choice": 2, "cell": {"a": 4.081, "c": 25.138}, "sites": [["Hf", "8e", 0, 0.25, 0.2978], ["Al", "8e", 0, 0.25, 0.1247], ["Al", "8e", 0, 0.25, 0.789]], "relaxed_in": "r²SCAN", "starting_structure": "a calculated one from the Alexandria database"}, "values": {"mean_charges_e": {"Hf": 0.75, "Al": -0.37}, "charges_of_unlike_sites_e": {"Al1": -0.35, "Al2": -0.4}, "mean_basin_volumes_Å3": {"Hf": 17.1, "Al": 17.6}}, "ground_state": {"method": "r²SCAN", "program": "our DFT code", "energy_above_hull_meV_per_atom": 37, "magnetic_order": "none"}, "notes_on_the_results": {"notes": ["The remaining notes are on the crystal's structure and ground state.", "The crystal lies 37 meV per atom above another structure of this formula, one from the Materials Project in space group P6_3/mmc."]}, "run_times": {"this_property": ["Our DFT code, r²SCAN single point with Bader charges (12 atoms, 576 k-points): 69 s on 4 vCPUs (Intel Xeon)."]}}